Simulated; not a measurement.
{"step": "cyclo[CCH2CH2CHCHCH2CH2CH]* → cyclo[CCH2CH2CHCHCHCH2CH]* + H*", "face": "θ-CuAl₂(001)", "about": "Part of a network of reactions for the thermal atomic layer deposition of CuAl2 on itself. The slab was cut from the crystal at rev-vdW-DF2's lattice (a = 6.044, c = 4.870 Å), and is 7.1 Å thick, with its lowest 55% of atoms held and Al outermost. In rev-vdW-DF2 it had the lowest surface energy of 29 endings of 9 low-index faces that aren't polar, each in its smallest cell, at chemical potentials midway between those of the film's equilibria with its two neighbouring solids. In rev-vdW-DF2's tests of this slab with Cl, CO and an adatom, a finer k-mesh than the energies' moved an energy of adsorption by up to 0.07 eV (5.8%), a wider cell (where the site was the same) by 0.02 eV (1.8%), and more held layers by 0.10 eV (8.0%), where the percentages are of those energies' mean size. The film is taken to be this form of the crystal, though it may grow in another, or be amorphous.", "method": "Plane-wave PAW DFT in our DFT code. rev-vdW-DF2 made the structures and vibrations, from starts that learned potentials proposed, and r²SCAN+rVV10, optB88-vdW and RPBE are single points on those structures. optB88-vdW is close kin to rev-vdW-DF2, so their agreement shows little, and RPBE has no dispersion, so it binds large fragments too weakly. A star marks what is adsorbed. Each fragment is alone in its cell on a clean face, where a film that grows is crowded and rough. Energies are electronic, with no zero-point energy unless they say so. The slab is Al64Cu24, with its lowest 48 atoms held, in a cell of 1.46 nm² by 25 Å, with a dipole correction. Its k-mesh is 3×3 for structures and 3×3 for energies, which are extrapolated from a Gaussian smearing of 0.2 eV. Each energy had a search for lower electronic states. rev-vdW-DF2's also tested for a magnet, and the other methods have spin only where it found one. Wavenumbers are with the slab held still, so by the reduced mass the stretch of a bond to one of its atoms is too low, by up to about half where that atom is much the lighter. Reactants and products are each at their lowest found, and apart, from runs that aren't among those timed here. Atoms count as bonded within 1.22 times the sum of their covalent radii plus 0.1 Å, and hollows of different stacking aren't told apart.", "search": "The learned potential PET-MAD began 18 scans and 40 guesses with the bonds half made, and refined the lowest, which it also tried at 24 other places. Another learned potential climbed from 32 copies of the lowest tops. DFT tried 1 of the lowest paths, and a lower one may exist. Moves between sites and conformers are taken to be faster than the step. One calculator jumped between all these structures, which is the likely cause of any warning on its trajectory's energy.", "known_errors": ["Against 15 barriers of small molecules on Ru, Rh, Ir and NiAl, derived from measurements (three are those of functionals that match molecular beams, one of them RPBE), the mean absolute error was 0.41 eV (46% of the mean size) in rev-vdW-DF2, 0.50 (55%) in r²SCAN+rVV10, 0.35 (39%) in optB88-vdW and 0.16 (18%) in RPBE. On average rev-vdW-DF2 put the 7 from the gas 0.56 eV (77%) too low, the 5 splittings on the surface 0.29 eV (31%) too low and the 3 recombinations 0.28 eV (22%) too high. In rev-vdW-DF2, 29 differences between them of over 0.2 eV (0.87 on average) were 58% off, and 86% had the right sign. So rev-vdW-DF2 missed our pass mark (0.2 eV and 25%, with differences under 50% off and 85% right in sign). RPBE met it. Trends between faces are barely tested. No measured case had a halogen, a precursor or a large ligand, or was on Mo or a silicide.", "A random 162 steps were searched again on PET-MAD alone, about three times as hard and from another seed. In rev-vdW-DF2 its top was over 0.1 eV lower (about 14% of a typical barrier) in 24, and that much higher in 11. Only 10 of the lower ones were converged saddles that lead to the products, and those were at most 0.5 eV lower.", "As a test of the program alone, VASP made r²SCAN+rVV10 single points on the same structures for 1099 steps of smaller fragments without spin. Its barriers differed from our DFT code's by a mean 0.004 eV (0.6% of their mean size), and by at most 0.03."], "outcome": "The top is a saddle that was converged on DFT's forces, with a negative curvature along its mode. DFT relaxations from its two sides gave the structures before and after it. Those could stop at 0.05 eV/Å, so either may be a shelf and no true minimum.", "top_above_the_reactants_eV": {"rev-vdW-DF2": 1.19, "r²SCAN+rVV10": 1.35, "optB88-vdW": 1.18, "RPBE": 1.35, "range": "0.17 eV, 13% of their mean size (0.17 eV without RPBE)"}, "reaction_energy_eV": {"rev-vdW-DF2": 0.29, "r²SCAN+rVV10": 0.45, "optB88-vdW": 0.2, "RPBE": 0.36, "range": "0.25 eV, 77% of their mean size (0.25 eV without RPBE)", "signs": "agree"}, "rates": {"about": "By transition-state theory, at kT/h over the highest in free energy of the top and the two sides, with no tunnelling, diffusion or count of equivalent paths. Where two fragments meet, a constant is per site, and is to be multiplied by both coverages. The adsorbate's atoms vibrate harmonically on a rigid slab, with imaginary modes and those under 50 cm⁻¹ raised to that, which understates the entropy of what is loosely bound.", "°C": [200, 300, 400], "forward": {"rev-vdW-DF2_zero_point_change_to_the_top_eV": -0.22, "rev-vdW-DF2_prefactor_over_the_top_at_300_°C_per_s": "2.0e+12", "log10_rate_constant_per_s": {"rev-vdW-DF2": [1.9, 3.8, 5.1], "r²SCAN+rVV10": [0.1, 2.3, 3.9], "optB88-vdW": [2.0, 3.8, 5.2], "RPBE": [0.2, 2.4, 3.9], "range": [1.9, 1.5, 1.3], "range_without_RPBE": [1.9, 1.5, 1.3]}}, "backward": {"rev-vdW-DF2_zero_point_change_to_the_top_eV": -0.07, "rev-vdW-DF2_prefactor_over_the_top_at_300_°C_per_s": "6.1e+12", "log10_rate_constant_per_s": {"rev-vdW-DF2": [4.0, 5.6, 6.7], "r²SCAN+rVV10": [3.9, 5.5, 6.6], "optB88-vdW": [3.0, 4.8, 6.0], "RPBE": [3.0, 4.8, 6.0], "range": [1.0, 0.8, 0.7], "range_without_RPBE": [1.0, 0.8, 0.7]}}}, "in_rev-vdW-DF2": {"apart": {"cyclo[CCH2CH2CHCHCH2CH2CH]*": "C to 2 Al; C to 1 Al", "cyclo[CCH2CH2CHCHCHCH2CH]*": "C to 2 Al; C to 1 Al (×2)", "H*": "H to 1 Al"}, "along_the_path": {"before": {"eV_against_the_top_on_the_structures_mesh": -1.19, "parting_C7–H9_Å": 1.11, "bonded": "C to 2 Al; C to 1 Al"}, "top": {"eV_against_the_top_on_the_structures_mesh": 0.0, "parting_C7–H9_Å": 1.63, "bonded": "C to 2 Al; C to 1 Al (×2); H to 1 Al"}, "after": {"eV_against_the_top_on_the_structures_mesh": -0.48, "parting_C7–H9_Å": 2.85, "bonded": "C to 2 Al; C to 1 Al (×2); H to 1 Al"}}, "at_the_top": {"bonds_to_the_slab_Å": {"C1–Al(s)": [1.97, 2.08], "C2–Al(s)": [2.02], "H9–Al(s)": [1.76], "C12–Al(s)": [2.14]}, "own_bonds_Å": {"C1–C2": 1.54, "C2–C4": 1.55, "C4–C7": 1.52, "C7–C10": 1.4, "C10–C12": 1.45, "C12–C14": 1.54, "C1–C17": 1.53, "C14–C17": 1.56}, "bader_charge_e": -2.9, "bader_charges_e": {"C1": -1.24, "C2": -0.58, "C4": 0.05, "C7": -0.04, "C10": -0.09, "C12": -0.46, "C14": 0.04, "C17": 0.03}, "work_function_eV": {"clean": 4.06, "with_it": 3.99}, "largest_move_of_a_slab_atom_Å": 0.65, "wavenumbers_cm-1": "921i 95 111 136 171 206 231 275 307 319 343 396 495 506 552 614 681 699 744 768 796 802 821 858 896 929 955 988 994 1022 1056 1089 1153 1177 1187 1200 1217 1237 1251 1273 1307 1314 1372 1402 1409 1437 1482 2788 2803 2881 2887 2926 2936 2956 2969 2979 3030", "structure_Å": "C1 0.00 0.00 1.54; C2 -1.11 0.96 2.00; H3 -2.01 0.38 2.29; C4 -0.84 1.90 3.20; H5 -0.59 1.30 4.10; H6 -1.80 2.39 3.44; C7 0.20 3.00 3.05; H8 0.01 3.91 3.64; H9 -0.52 3.82 1.85; C10 1.55 2.77 2.79; H11 2.20 3.65 2.84; C12 2.22 1.50 2.51; H13 3.31 1.66 2.50; C14 1.84 0.25 3.33; H15 2.76 -0.31 3.52; H16 1.47 0.57 4.31; C17 0.80 -0.69 2.65; H18 1.35 -1.56 2.22; H19 0.12 -1.12 3.41; Al(s) -0.65 -1.12 0.06; Al(s) 1.49 1.07 0.55; Al(s) -1.67 1.90 0.31; Al(s) -0.80 4.71 0.36"}}, "run_times": ["a search for a fragment's poses with the learned potential PET-MAD (107 atoms): 588 s on 16 vCPUs (AMD EPYC).", "a search for a step's saddles with the learned potential PET-MAD (107 atoms): 1,139 s on 16 vCPUs (Intel Xeon).", "rev-vdW-DF2 search for a saddle and its ends in our DFT code, with the learned potential PET-MAD choosing the steps (107 atoms): 499 s on 16 vCPUs (AMD EPYC).", "rev-vdW-DF2 relaxation of a slab in our DFT code (88 atoms): 45 s on 16 vCPUs (AMD EPYC).", "rev-vdW-DF2 single point on a slab in our DFT code, with a search for lower electronic states, 3 runs (88 to 107 atoms): 29 to 287 s each on 16 vCPUs (AMD EPYC).", "r²SCAN+rVV10 single point on a slab in our DFT code, with a search for lower electronic states, 2 runs (88 to 107 atoms): 112 to 132 s each on 16 vCPUs (AMD EPYC).", "optB88-vdW single point on a slab in our DFT code, with a search for lower electronic states, 2 runs (88 to 107 atoms): 32 to 191 s each on 16 vCPUs (AMD EPYC, Intel Xeon).", "RPBE single point on a slab in our DFT code, with a search for lower electronic states, 2 runs (88 to 107 atoms): 34 to 38 s each on 16 vCPUs (AMD EPYC).", "searches for saddles and their ends with a learned potential, and not DFT (107 atoms): 18 s on one shared H100.", "rev-vdW-DF2 force constants of an adsorbate by finite differences in our DFT code, 4 runs (107 atoms): 688 to 961 s each on 16 vCPUs (AMD EPYC)."]}